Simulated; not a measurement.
{"material": "amorphous B₅₀Si₅₀ oxide", "family": "silicate glasses and oxynitrides", "design": {"base": "B", "second": "Si", "second_percent": 50, "third": null, "third_percent": 0, "fourth": null, "fourth_percent": 0, "nitrogen": 0}, "nominal_atomic_percent": {"B": 18.18, "O": 63.64, "Si": 18.18}, "method": "One cell of this glass, which learned potentials quenched from the melt and DFT then relaxed. One cell's values scatter about the glass's. Springs kept the hot anions from pairing. So fast a quench leaves more disorder than a real glass has, and the composition may really crystallise or unmix. VASP then calculated the cells in r²SCAN+rVV10 at one k-point, without spin. A learned potential proposes how the ions follow a strain or a field, and directions in which it slides are pinned. That can leave one cell's modulus a fifth too high. The moduli are Voigt's averages, an upper bound. Neighbours are counted within 1.32 times the cation's usual distance to its three nearest anions, and their means are over the cations. The mean bond length averages each kind of bond's median. The formation energy is from the elements' crystals and molecules, with no correction. The electrons' responses are plain r²SCAN's. The spectrum is of independent electrons on a finer mesh, with the empty bands raised by HSE06's shift. Tauc's line is fitted where α is 30,000 to 200,000 per cm, and no gap is given where it ends well below the cells' lowest transitions. The index is at 633 nm, from ε∞ in a finite field, with that spectrum's dispersion.", "check_against_measurements": {"summary": "Against measurements on dense films and bulk glasses of oxides and oxynitrides, this method's mean error, and its root-mean-square error in a change, were: density 1% low and 5% (45 cases); Young's modulus 18% low and 21% (29 cases); index 1% high and 3% (34 cases); dielectric constant κ 3% low and 37% (76 cases); Tauc gap 13% low and 23% (31 cases, and 1 with no value). Over amorphous materials of all sorts, they were 1% high and 2% for 50 bond lengths, and 1% high and 13% for 53 coordination numbers. No formation energy or thermal conductivity was compared.", "properties": {"density": {"bar": "met", "least_change_taken_as_resolved": "12%"}, "Young's modulus": {"bar": "missed, with an error in a change of 21% (23% among films), against a bar of 11% and 64% for predicting no change", "least_change_taken_as_resolved": "26%"}, "refractive index": {"bar": "missed, with an error in a change of 4.1% among films, against a bar of 3.5% and 19% for predicting no change", "least_change_taken_as_resolved": "7%"}, "dielectric constant κ": {"bar": "missed, with an error in a change of 37% (45% among films), against a bar of 15% and 90% for predicting no change", "least_change_taken_as_resolved": "57%"}, "Tauc gap": {"bar": "missed, with an error in a change of 23%, against a bar of 9% and 39% for predicting no change", "least_change_taken_as_resolved": "26%"}, "mean bond length": {"bar": "missed, with an error in a change of 2.7% among films, against a bar of 2% and 22% for predicting no change", "least_change_taken_as_resolved": "4%"}, "mean coordination number": {"bar": "missed, with an error in a change of 13% (15% among films), against a bar of 10% and 69% for predicting no change", "least_change_taken_as_resolved": "17%"}}}, "atoms_in_the_cell": {"B": 18, "O": 63, "Si": 18}, "density_g_per_cm3": 2.011, "youngs_modulus_gpa": 36.128, "mean_coordination": 3.528, "mean_bond_length_angstrom": 1.506, "formation_energy_ev_per_atom": -2.757, "static_dielectric_constant": 3.569, "refractive_index": 1.455, "tauc_gap_ev": 7.987, "bulk_modulus_gpa": 16.702, "shear_modulus_gpa": 15.853, "electronic_dielectric_constant": 2.095, "hse06_gap_between_levels_at_gamma_ev": 6.76, "failures": [], "structure_from_the_learned_potential": {"cubic_cell_side_angstrom": 11.23, "positions_angstrom": {"B": [[9.204, 1.293, 0.61], [2.11, 4.848, 3.012], [4.83, 8.483, 10.04], [6.638, 9.144, 0.498], [5.693, 2.729, 4.305], [7.302, 0.038, 1.628], [3.136, 6.895, 1.992], [0.809, 1.75, 5.06], [6.229, 0.95, 8.814], [5.133, 0.09, 6.952], [4.954, 6.23, 8.879], [10.566, 8.446, 3.28], [0.791, 3.251, 9.205], [7.122, 0.54, 4.012], [0.024, 2.521, 0.341], [6.567, 7.333, 7.225], [6.431, 8.159, 4.891], [1.801, 10.583, 8.401]], "O": [[9.401, 9.572, 6.368], [0.005, 8.414, 2.12], [1.146, 2.37, 1.083], [2.345, 7.546, 0.978], [2.65, 0.895, 2.626], [10.042, 8.224, 8.587], [10.051, 2.287, 0.957], [9.229, 3.224, 6.435], [1.082, 7.118, 5.893], [6.005, 6.397, 8.026], [2.95, 7.606, 3.293], [8.174, 1.067, 1.475], [2.079, 2.023, 5.484], [0.256, 3.168, 7.938], [2.045, 3.756, 9.383], [3.615, 3.062, 7.379], [0.483, 1.777, 3.734], [3.362, 7.825, 6.962], [9.685, 1.262, 8.166], [0.645, 10.077, 8.894], [1.293, 7.477, 8.538], [6.203, 3.749, 3.552], [6.964, 6.12, 2.951], [2.34, 3.498, 3.084], [4.932, 9.975, 7.159], [4.001, 9.905, 2.414], [10.45, 5.316, 5.636], [4.507, 2.953, 4.917], [7.639, 5.198, 5.448], [6.06, 8.648, 10.602], [2.412, 5.398, 7.326], [8.871, 4.153, 3.754], [6.242, 0.704, 7.467], [3.96, 9.525, 9.89], [2.523, 0.265, 9.136], [4.436, 7.264, 9.591], [10.489, 7.337, 4.068], [4.382, 4.992, 9.006], [3.575, 9.558, 4.982], [7.605, 8.721, 4.658], [3.717, 0.305, 0.35], [6.955, 8.282, 1.525], [4.18, 0.746, 6.262], [6.979, 10.456, 0.573], [8.442, 10.272, 8.758], [0.29, 8.379, 10.812], [2.229, 10.166, 7.168], [7.36, 1.346, 9.439], [6.395, 1.575, 4.493], [4.62, 6.994, 1.628], [5.077, 0.778, 9.51], [6.737, 11.11, 2.859], [2.846, 5.521, 2.137], [5.504, 8.16, 3.752], [1.142, 5.393, 3.837], [5.979, 7.533, 5.977], [9.443, 0.525, 10.724], [0.011, 2.872, 10.257], [9.892, 9.582, 3.694], [1.667, 10.106, 1.124], [8.134, 0.04, 4.783], [7.646, 8.039, 7.61], [11.078, 1.446, 5.976]], "Si": [[3.836, 11.146, 10.032], [0.232, 6.279, 4.805], [7.357, 4.822, 3.843], [2.01, 6.947, 7.195], [0.267, 8.521, 9.218], [2.975, 10.903, 1.631], [8.764, 0.543, 9.261], [8.888, 9.04, 7.819], [3.573, 2.222, 6.012], [1.628, 2.153, 2.622], [3.51, 9.382, 6.584], [9.13, 4.443, 5.383], [10.36, 2.292, 7.15], [6.005, 7.254, 2.322], [3.891, 8.831, 3.607], [3.114, 4.299, 8.284], [8.814, 9.799, 4.882], [1.121, 8.567, 0.961]]}}, "structure_relaxed_by_dft": {"cubic_cell_side_angstrom": 11.214, "positions_angstrom": {"B": [[9.191, 1.288, 0.631], [2.109, 4.846, 3.012], [4.803, 8.478, 10.01], [6.626, 9.13, 0.475], [5.667, 2.74, 4.306], [7.276, 0.03, 1.624], [3.144, 6.885, 1.978], [0.794, 1.714, 5.047], [6.228, 0.949, 8.793], [5.149, 0.084, 6.937], [4.937, 6.215, 8.862], [10.56, 8.446, 3.284], [0.785, 3.236, 9.191], [7.095, 0.534, 4.007], [0.025, 2.508, 0.343], [6.552, 7.313, 7.206], [6.433, 8.149, 4.874], [1.787, 10.582, 8.381]], "O": [[9.388, 9.568, 6.376], [0.031, 8.416, 2.131], [1.153, 2.34, 1.075], [2.353, 7.538, 0.965], [2.656, 0.885, 2.639], [10.022, 8.189, 8.579], [10.038, 2.285, 0.972], [9.215, 3.217, 6.442], [1.08, 7.128, 5.886], [5.982, 6.382, 8.003], [2.955, 7.602, 3.284], [8.159, 1.057, 1.493], [2.062, 1.982, 5.48], [0.263, 3.13, 7.92], [2.031, 3.756, 9.376], [3.587, 3.047, 7.372], [0.474, 1.747, 3.717], [3.363, 7.818, 6.944], [9.662, 1.236, 8.158], [0.628, 10.058, 8.859], [1.302, 7.472, 8.527], [6.183, 3.788, 3.592], [6.978, 6.139, 2.969], [2.313, 3.49, 3.09], [4.942, 9.948, 7.138], [4.019, 9.894, 2.391], [10.449, 5.309, 5.64], [4.471, 2.943, 4.906], [7.642, 5.217, 5.472], [6.036, 8.627, 10.574], [2.412, 5.393, 7.314], [8.861, 4.155, 3.77], [6.267, 0.688, 7.447], [3.939, 9.534, 9.873], [2.493, 0.284, 9.128], [4.408, 7.267, 9.547], [10.466, 7.326, 4.062], [4.368, 4.977, 9.003], [3.578, 9.554, 4.963], [7.62, 8.688, 4.645], [3.718, 0.337, 0.343], [6.961, 8.271, 1.499], [4.188, 0.745, 6.263], [6.947, 10.448, 0.558], [8.427, 10.236, 8.775], [0.29, 8.367, 10.798], [2.237, 10.167, 7.154], [7.351, 1.33, 9.446], [6.376, 1.586, 4.455], [4.632, 6.987, 1.62], [5.052, 0.791, 9.452], [6.716, 11.074, 2.856], [2.85, 5.511, 2.131], [5.513, 8.173, 3.731], [1.149, 5.401, 3.838], [5.966, 7.522, 5.952], [9.436, 0.52, 10.727], [0.002, 2.858, 10.243], [9.895, 9.583, 3.707], [1.686, 10.097, 1.11], [8.105, 0.035, 4.786], [7.626, 8.025, 7.596], [11.038, 1.42, 5.959]], "Si": [[3.819, 11.155, 10.007], [0.234, 6.28, 4.803], [7.354, 4.84, 3.866], [2.014, 6.941, 7.183], [0.262, 8.505, 9.203], [2.99, 10.9, 1.621], [8.753, 0.525, 9.268], [8.868, 9.016, 7.819], [3.55, 2.206, 6.005], [1.627, 2.137, 2.617], [3.511, 9.374, 6.566], [9.124, 4.443, 5.399], [10.337, 2.264, 7.143], [6.017, 7.256, 2.311], [3.9, 8.826, 3.589], [3.104, 4.289, 8.278], [8.805, 9.788, 4.886], [1.128, 8.562, 0.957]]}}, "run_times": ["melt and quench on the learned potential PET-MAD-S 1.6, 6 runs (99 atoms): 2,762 to 7,239 s each on 4 vCPUs (AMD EPYC, Intel Xeon).", "r²SCAN+rVV10 relaxation in VASP, 6 runs (99 atoms): 215 to 716 s each on 16 vCPUs (AMD EPYC, Intel Xeon).", "r²SCAN response to a field in VASP, 4 runs (99 atoms): 740 to 1,401 s each on 16 vCPUs (AMD EPYC, Intel Xeon).", "r²SCAN response to a field in VASP (again, by damped steps, as the Born charges had missed their sum rule), 3 runs (99 atoms): 1,922 to 1,981 s each on 16 vCPUs (AMD EPYC).", "r²SCAN+rVV10 force constants in VASP, 4 runs (99 atoms): 458 to 884 s each on 16 vCPUs (AMD EPYC, Intel Xeon).", "r²SCAN+rVV10 elastic constants in VASP, 6 runs (99 atoms): 448 to 1,184 s each on 16 vCPUs (AMD EPYC, Intel Xeon).", "HSE06 levels in VASP, 4 runs (99 atoms): 83 to 124 s each on 16 vCPUs (AMD EPYC, Intel Xeon).", "r²SCAN optical spectrum in VASP, 4 runs (99 atoms): 341 to 618 s each on 16 vCPUs (AMD EPYC, Intel Xeon)."]}